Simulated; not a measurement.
{"fragment": "SiClF3", "formula": "SiClF3", "face": "PtSi(011)", "about": "Part of a network of reactions for the thermal atomic layer deposition of PtSi on itself. The slab was cut from the crystal at rev-vdW-DF2's lattice (a = 5.657, b = 3.626, c = 5.967 Å), and is 8.2 Å thick, with its lowest 50% of atoms held and Si outermost. In rev-vdW-DF2 it had the lowest surface energy of 37 endings of 9 low-index faces that aren't polar, each in its smallest cell, at chemical potentials midway between those of the film's equilibria with its two neighbouring solids. In rev-vdW-DF2's tests of this slab with Cl, CO and an adatom, a finer k-mesh than the energies' moved an energy of adsorption by up to 0.02 eV (1.4%), and more held layers by 0.11 eV (9.7%), where the percentages are of those energies' mean size.", "method": "Plane-wave PAW DFT. rev-vdW-DF2 made the structures and vibrations, from starts that learned potentials proposed, and r²SCAN+rVV10, optB88-vdW and RPBE are single points on those structures. optB88-vdW is close kin to rev-vdW-DF2, so their agreement shows little, and RPBE has no dispersion, so it binds large fragments too weakly. A star marks what is adsorbed. Each fragment is alone in its cell on a clean face, where a film that grows is crowded and rough. Energies are electronic, with no zero-point energy unless they say so. The slab is Pt48Si48, with its lowest 48 atoms held, in a cell of 1.58 nm² by 27.5 Å, with a dipole correction. Its k-mesh is 2×2 shifted for structures and 2×2 shifted for energies, which are extrapolated from a Gaussian smearing of 0.2 eV. Each energy had a search for lower electronic states. rev-vdW-DF2's also tested for a magnet, and the other methods have spin only where it found one. Free molecules and solids were relaxed in rev-vdW-DF2 too, in cells and meshes of their own, and each method has one cutoff for them and the slab. Atoms count as bonded within 1.22 times the sum of their covalent radii plus 0.1 Å, and hollows of different stacking aren't told apart. Wavenumbers are with the slab held still, so by the reduced mass the stretch of a bond to one of its atoms is too low, by up to about half where that atom is much the lighter.", "search": "The learned potential PET-MAD relaxed 112 starts, which were made by bringing the free molecule down onto the face, so a form that lies behind a barrier isn't among them. It then tried 96 changes to the lowest. Another learned potential relaxed 144 more starts. DFT relaxed 5 of the proposed structures.", "known_errors": ["Against 9 binding energies of H, O and small molecules on Ru, Rh and Ir, derived from measurements, the mean absolute error was 0.33 eV (29% of the mean size) in rev-vdW-DF2, 0.49 (43%) in r²SCAN+rVV10, 0.33 (29%) in optB88-vdW and 0.29 (25%) in RPBE. In rev-vdW-DF2, all of them were too strong. RPBE's error is mostly that of NH₃ and two alkanes, which it binds too weakly or not at all. In rev-vdW-DF2, 7 differences between them of over 0.2 eV (0.61 on average) were 25% off, and 100% had the right sign. So rev-vdW-DF2 missed our pass mark (0.2 eV and 25%, with differences under 50% off and 85% right in sign). Trends between faces are barely tested. No measured case had a halogen, a precursor or a large ligand, or was on Mo or a compound.", "A random 75 early fragments were searched again, about three times as hard and from another seed. In rev-vdW-DF2 that found a state over 0.1 eV lower (3% of a mean formation energy) in 6 of them, by at most 0.8 eV. The larger ones among them had had about 50 to 65 starts on PET-MAD, where later ones have 112."], "adsorption_energy_eV": {"reaction": "SiClF3(g) → SiClF3*", "rev-vdW-DF2": -0.27, "r²SCAN+rVV10": -0.32, "optB88-vdW": -0.37, "RPBE": 0.14, "range": "0.51 eV, 185% of their mean size (0.10 eV without RPBE)", "signs": "differ, but only by RPBE's"}, "formation_energy_eV": {"reaction": "3 HF(g) + SiH4(g) + HCl(g) → SiClF3* + 4 H2(g)", "rev-vdW-DF2": -4.91, "r²SCAN+rVV10": -5.3, "optB88-vdW": -5.19, "RPBE": -4.02, "range": "1.28 eV, 26% of their mean size (0.39 eV without RPBE)", "signs": "agree"}, "desorption": {"about": "Whole, by detailed balance with an ideal gas, assuming that every collision sticks with no barrier, on 15 sites a nm². It may react sooner. The adsorbate's atoms vibrate harmonically on a rigid slab, with imaginary modes and those under 50 cm⁻¹ raised to that, which understates the entropy of what is loosely bound.", "°C": [200, 300, 400], "rev-vdW-DF2_zero_point_change_on_adsorbing_eV": 0.02, "free_energy_of_adsorption_at_10_Pa_eV": {"rev-vdW-DF2": [0.89, 1.12, 1.34], "r²SCAN+rVV10": [0.84, 1.06, 1.29], "optB88-vdW": [0.8, 1.02, 1.24]}, "log10_rate_constant_per_s": {"rev-vdW-DF2": [13.4, 13.7, 13.8], "r²SCAN+rVV10": [12.8, 13.2, 13.4], "optB88-vdW": [12.3, 12.8, 13.1], "range": [1.1, 0.9, 0.7]}, "unbound_at_this_structure_or_too_weakly_bound_for_a_rate_in": ["RPBE"]}, "in_rev-vdW-DF2": {"bonded": "no bond to the slab", "bonds_to_the_slab_Å": "none, and the nearest contact is 3.59 Å", "own_bonds_Å": {"F1–Si2": 1.58, "Si2–F3": 1.58, "Si2–F4": 1.58, "Si2–Cl5": 2.01}, "bader_charge_e": -0.05, "bader_charges_e": {"F1": -0.85, "Si2": 3.22, "F3": -0.85, "F4": -0.83, "Cl5": -0.74}, "work_function_eV": {"clean": 5.07, "with_it": 5.07}, "largest_move_of_a_slab_atom_Å": 0.01, "wavenumbers_cm-1": "9 17 23 30 34 36 208 209 320 327 329 558 831 953 961", "poses_and_their_eV_above_it_on_the_structures_mesh": [["no bond to the slab", 0.0], ["no bond to the slab", 0.04]], "structure_Å": "F1 0.00 0.00 3.00; Si2 -1.06 1.12 3.34; F3 -2.41 0.78 2.57; F4 -1.35 1.07 4.89; Cl5 -0.37 2.93 2.81"}, "run_times": ["a search for a fragment's poses with the learned potential PET-MAD (101 atoms): 455 s on 16 vCPUs (AMD EPYC).", "relaxations with a learned potential, and not DFT (101 atoms): 16 s on one shared H100.", "rev-vdW-DF2 relaxation of a slab, 6 runs (96 to 101 atoms): 43 to 567 s each on 16 vCPUs (AMD EPYC, Intel Xeon).", "rev-vdW-DF2 single point on a slab, with a search for lower electronic states, 3 runs (96 to 101 atoms): 36 to 480 s each on 16 vCPUs (AMD EPYC, Intel Xeon).", "r²SCAN+rVV10 single point on a slab, with a search for lower electronic states, 2 runs (96 to 101 atoms): 139 to 191 s each on 16 vCPUs (AMD EPYC).", "optB88-vdW single point on a slab, with a search for lower electronic states, 2 runs (96 to 101 atoms): 39 to 282 s each on 16 vCPUs (AMD EPYC, Intel Xeon).", "RPBE single point on a slab, with a search for lower electronic states, 2 runs (96 to 101 atoms): 25 to 42 s each on 16 vCPUs (AMD EPYC).", "rev-vdW-DF2 force constants of an adsorbate by finite differences in the DFT code (101 atoms): 619 s on 16 vCPUs (AMD EPYC)."]}